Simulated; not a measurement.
{"series": "Core levels after adsorption of the compounds MF6 on bare monoclinic HfO₂(001)", "what_changes": "the central atom M", "about": "These values are gathered from the members' own records, and the series may have further members that aren't given here. A pair of members is compared in the methods that have both. The methods disagree on it if two put it in opposite orders, each by more than any stated margin, and it's otherwise too close to tell if one is within that margin. Signs are counted likewise. A percentage is null where the mean size is within the margin. Agreement between methods doesn't show that they're right.", "quantities": [{"quantity": "F 1s binding energy from the clean face's vacuum level, in eV", "methods_and_checks": ["Plane-wave PAW DFT in VASP 6.6.1, as the difference of total energies with and without a core hole, corrected on a surface for the hole's periodic images. Each functional takes the same structure, which r²SCAN+rVV10 in our DFT code relaxed, mostly from a learned potential's proposal. Each element's binding energies are tied to one measured line, so the functionals' agreement on their size shows little, and it's their changes between members that test them. The runs have a frozen core, and on our test molecules r²SCAN's 2p shifts of Al, Si, P and S were on average 6 to 7% larger than all-electron PySCF's, by up to 0.6 eV, and some metals' were off by as large a share or more. A small shift whose initial- and final-state parts nearly cancel can be off by a larger one. A member with unlike atoms of an element gives the sort that its note names. Unless the quantity names an element, that atom can be of another element from one member to the next, as the one that binds comes first. Outside metals each face has its own zero, its vacuum level, so a change of binding energy between faces includes that of their potentials, and spectra wouldn't show it as it stands. Members can differ in their site and coverage, and their own records have the known errors."], "members": [{"member": "SF6", "note": "1s of F in SF6, bonded to S, and to Hf of the surface; its sort is unchecked against measurements", "r²SCAN": 694.33, "HSE06": 694.34, "PBEsol": 694.14}, {"member": "MoF6", "note": "1s of F in MoF6, bonded to Mo, and to 2 Hf of the surface; its own record has a doubt; its sort is unchecked against measurements", "r²SCAN": 691.03, "HSE06": 691.01, "PBEsol": 690.97}, {"member": "WF6", "note": "1s of F in WF6, bonded to W, and to 2 Hf of the surface; its sort is unchecked against measurements", "r²SCAN": 691.98, "HSE06": 691.97, "PBEsol": 691.88}], "agreement": {"margin": 0.1, "all methods": {"on_each_member's_sign": {"agree": 3, "disagree": 0}, "on_each_pair's_order": {"agree": 3, "disagree": 0}}, "HSE06 against r²SCAN": {"on_each_member's_sign": {"agree": 3, "disagree": 0}, "on_each_pair's_order": {"agree": 3, "disagree": 0}, "mean_difference": -0.00667, "mean_absolute_difference_as_percent_of_the_mean_size": 0.0, "mean_absolute_difference_in_changes_between_members_as_percent_of_their_mean_size": 0.9}, "PBEsol against r²SCAN": {"on_each_member's_sign": {"agree": 3, "disagree": 0}, "on_each_pair's_order": {"agree": 3, "disagree": 0}, "mean_difference": -0.117, "mean_absolute_difference_as_percent_of_the_mean_size": 0.0, "mean_absolute_difference_in_changes_between_members_as_percent_of_their_mean_size": 3.9}}}, {"quantity": "shift of the named atom's line from the free molecule's, in eV", "methods_and_checks": ["Plane-wave PAW DFT in VASP 6.6.1, as the difference of total energies with and without a core hole, corrected on a surface for the hole's periodic images. Each functional takes the same structure, which r²SCAN+rVV10 in our DFT code relaxed, mostly from a learned potential's proposal. Each element's binding energies are tied to one measured line, so the functionals' agreement on their size shows little, and it's their changes between members that test them. The runs have a frozen core, and on our test molecules r²SCAN's 2p shifts of Al, Si, P and S were on average 6 to 7% larger than all-electron PySCF's, by up to 0.6 eV, and some metals' were off by as large a share or more. A small shift whose initial- and final-state parts nearly cancel can be off by a larger one. A member with unlike atoms of an element gives the sort that its note names. Unless the quantity names an element, that atom can be of another element from one member to the next, as the one that binds comes first. Outside metals each face has its own zero, its vacuum level, so a change of binding energy between faces includes that of their potentials, and spectra wouldn't show it as it stands. Members can differ in their site and coverage, and their own records have the known errors."], "members": [{"member": "SF6", "note": "1s of F in SF6, bonded to S, and to Hf of the surface; counted from free SF6's F bonded to S; its sort is unchecked against measurements", "r²SCAN": -0.55, "HSE06": -0.55, "PBEsol": -0.65}, {"member": "MoF6", "note": "3d5/2 of Mo in MoF6, bonded to 6 F, and to O of the surface; counted from free MoF6's Mo bonded to 6 F; its own record has a doubt; its sort is unchecked against measurements. Its energy was slow to settle, probably as electrons drifted into a level that the hole pulls down, so every functional's value may include some or all of that transfer. Its values, but for PBEsol's, are from a second start, which stops sooner, with less transfer of electrons, and where a transfer is real the first may be the better.", "HSE06": -3.47, "PBEsol": -3.36}, {"member": "WF6", "note": "4f7/2 of W in WF6, bonded to 6 F, and to O of the surface; counted from free WF6's W bonded to 6 F; its own record has a doubt; its sort is unchecked against measurements. Its energy was slow to settle, probably as electrons drifted into a level that the hole pulls down, so every functional's value may include some or all of that transfer.", "r²SCAN": -2.61, "HSE06": -2.59, "PBEsol": -2.47}]}, {"quantity": "shift from the substrate's own line, of a surface atom that the species has changed, in eV", "methods_and_checks": ["Plane-wave PAW DFT in VASP 6.6.1, as the difference of total energies with and without a core hole, corrected on a surface for the hole's periodic images. Each functional takes the same structure, which r²SCAN+rVV10 in our DFT code relaxed, mostly from a learned potential's proposal. Each element's binding energies are tied to one measured line, so the functionals' agreement on their size shows little, and it's their changes between members that test them. The runs have a frozen core, and on our test molecules r²SCAN's 2p shifts of Al, Si, P and S were on average 6 to 7% larger than all-electron PySCF's, by up to 0.6 eV, and some metals' were off by as large a share or more. A small shift whose initial- and final-state parts nearly cancel can be off by a larger one. A member with unlike atoms of an element gives the sort that its note names. Unless the quantity names an element, that atom can be of another element from one member to the next, as the one that binds comes first. Outside metals each face has its own zero, its vacuum level, so a change of binding energy between faces includes that of their potentials, and spectra wouldn't show it as it stands. Members can differ in their site and coverage, and their own records have the known errors."], "members": [{"member": "SF6", "note": "4f7/2 of surface Hf bonded to 5 O, and to F of the species; its sort is unchecked against measurements", "r²SCAN": 0.11, "HSE06": 0.13, "PBEsol": 0.12}, {"member": "MoF6", "note": "4f7/2 of surface Hf bonded to 5 O, and to 2 F of the species; its own record has a doubt; its sort is unchecked against measurements", "r²SCAN": 0.52, "HSE06": 0.57, "PBEsol": 0.49}, {"member": "WF6", "note": "4f7/2 of surface Hf bonded to 5 O, and to 2 F of the species; its sort is unchecked against measurements", "r²SCAN": 0.27, "HSE06": 0.3, "PBEsol": 0.26}], "agreement": {"margin": 0.1, "all methods": {"on_each_member's_sign": {"agree": 3, "disagree": 0}, "on_each_pair's_order": {"agree": 3, "disagree": 0}}, "HSE06 against r²SCAN": {"on_each_member's_sign": {"agree": 3, "disagree": 0}, "on_each_pair's_order": {"agree": 3, "disagree": 0}, "mean_difference": 0.0333, "mean_absolute_difference_as_percent_of_the_mean_size": 11.1, "mean_absolute_difference_in_changes_between_members_as_percent_of_their_mean_size": 7.3}, "PBEsol against r²SCAN": {"on_each_member's_sign": {"agree": 3, "disagree": 0}, "on_each_pair's_order": {"agree": 3, "disagree": 0}, "mean_difference": -0.01, "mean_absolute_difference_as_percent_of_the_mean_size": 5.6, "mean_absolute_difference_in_changes_between_members_as_percent_of_their_mean_size": 9.8}}}]}